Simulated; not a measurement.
{"material": "amorphous Ba₀.₆Si₀.₄O₁.₄ on Ge₇Sn", "family": "amorphous insulators on silicon, germanium and other cubic channels", "design": {"channel": "Ge7Sn", "host": "Ba", "guest": "Si", "share": 0.4, "nitrogen": 0}, "what": "one periodic stack of amorphous Ba₀.₆Si₀.₄O₁.₄ and Ge₇Sn(001), with two interfaces", "formula": "Ba33Sn12Ge76O93Si22", "method": "A stack is periodic, with two abrupt interfaces on Ge₇Sn(001), and has no native oxide, interlayer, hydrogen or fixed charge. The insulator has just enough extra anions to take the electrons of the faces' cut bonds. The channel is an unstrained, ordered cell of eight atoms, and not a random alloy. The insulator was melted and quenched between the faces by the learned potential PET-MAD, with every mass set to 25 u, under restraints that keep the channel whole, its back bonds free of anions, the anions apart and the film unpolarised. Then r²SCAN relaxed it for up to about eight steps at one k-point, with the channel's inner planes held, and lined up the two sides by the potentials at their atoms. The insulator's edges are medians over 6 cells of the glass alone, which PET-MAD quenched and r²SCAN relaxed. They are from PBE0 with 1/ε∞ of exact exchange, in one snapshot of PET-MAD's zero-point and 300 K vibrations. The channel's edges are HSE06's at r²SCAN's lattice, with the valence edge raised as spin–orbit coupling raises r²SCAN's. The code is our DFT code, but for the channel's lattice and spin–orbit shift and the glass's ε∞, which are VASP's.", "check_against_measurements": {"summary": "This method failed its check, against internal photoemission from one group on 12 channels and photoemission from seven groups on silicon. Between channels, a change in the insulator's conduction edge over the channel's valence edge was 0.68 eV off (root mean square), where 0.5 was allowed and predicting no change gives 0.70. A change of insulator was 0.69 eV off for electrons, against 0.64, and 0.87 for holes, against 0.92. Without silica, both were about twice as far off as predicting no change. Against internal photoemission, the conduction edges of insulators other than silica lay 0.5 eV too low on silicon, on average, and 0.5 eV too high on germanium. Barriers for holes were 0.7 eV too high on average, and Al₂O₃'s and HfO₂'s on silicon 0.9 to 2.3 eV too high. Nine of the alloy channels weren't compared, SiGe among them. The channel's gap, which the barrier for electrons subtracts, is unchecked, as are the density, the permittivity and the bonds.", "properties": {}}, "caveats": ["The potential feels no long-range field, and it sets where the ions near the interface end up, and so the interface's dipole. Melting eight pairs again in r²SCAN moved their mean barriers by up to 0.7 eV, and the standard errors leave that out.", "A stack has a gap if r²SCAN gives it over 0.3 eV at its one k-point. The others are averaged in, and the mean is unsound if they are the majority.", "By our own rule, a cell is partly crystallised if its cations' strongest Bragg peak is over half a perfect crystal's. Glassy ones have 0.15 to 0.4 of it, and some lie between.", "The hybrid's gaps of these glasses can miss those of real films by about 2 eV either way. Silica's is 9.9 eV against a measured 8.9 (Afanas'ev and Stesmans, 2000)."], "caution": "Some of these results are doubtful; see the notes after them.", "this_stack": {"electron_barrier_ev": 3.194, "hole_barrier_ev": 3.066, "r2scan_gap_at_one_k_point_ev": 0.627}, "mean_of_all_stacks": {"electron_barrier_ev": 3.412, "hole_barrier_ev": 2.848, "percent_with_a_gap": 70.0}, "partly_crystallised": false, "strongest_bragg_peak_of_the_cations": 0.263, "mean_atom_of_the_channel_faces": {"bonds_to_insulator_anions": 2.062, "bonds_to_insulator_cations": 0.0, "bonds_along_the_face": 0.0, "share_with_under_four_bonds": 0.0}, "largest_force_left_ev_angstrom": 0.194, "quench_ps": 13.8, "structure_from_learned_potential": {"lattice_angstrom": [[11.592, 0.0, 0.0], [0.0, 11.592, 0.0], [0.0, 0.0, 36.485]], "sites_fractional": [["Ge", 0.0371, 0.0273, 0.4033], ["Ge", 0.232, 0.251, 0.3972], ["Ge", 0.0361, 0.5231, 0.4016], ["Ge", 0.2196, 0.7475, 0.4011], ["Ge", 0.5317, 0.9856, 0.3921], ["Ge", 0.7021, 0.2164, 0.4022], ["Ge", 0.5271, 0.5024, 0.3958], ["Ge", 0.7285, 0.7198, 0.4051], ["Ge", 0.1265, 0.3841, 0.3571], ["Sn", 0.3771, 0.1186, 0.3611], ["Ge", 0.1205, 0.8818, 0.3591], ["Sn", 0.374, 0.6317, 0.3623], ["Ge", 0.6246, 0.3618, 0.3567], ["Sn", 0.8756, 0.1283, 0.3633], ["Ge", 0.6472, 0.86, 0.3555], ["Sn", 0.8788, 0.6228, 0.3616], ["Ge", 0.0014, 0.2567, 0.3192], ["Ge", 0.2469, 0.9956, 0.3184], ["Ge", 0.0007, 0.7555, 0.3189], ["Ge", 0.2526, 0.5013, 0.3182], ["Ge", 0.498, 0.249, 0.3174], ["Ge", 0.7563, 0.9982, 0.3181], ["Ge", 0.5046, 0.7531, 0.3184], ["Ge", 0.7492, 0.493, 0.3191], ["Ge", 0.125, 0.125, 0.2793], ["Ge", 0.375, 0.375, 0.2793], ["Ge", 0.125, 0.625, 0.2793], ["Ge", 0.375, 0.875, 0.2793], ["Ge", 0.625, 0.125, 0.2793], ["Ge", 0.875, 0.375, 0.2793], ["Ge", 0.625, 0.625, 0.2793], ["Ge", 0.875, 0.875, 0.2793], ["Ge", 0.0041, 0.9959, 0.2409], ["Ge", 0.2459, 0.2541, 0.2409], ["Ge", 0.0041, 0.4959, 0.2409], ["Ge", 0.2459, 0.7541, 0.2409], ["Ge", 0.5041, 0.9959, 0.2409], ["Ge", 0.7459, 0.2541, 0.2409], ["Ge", 0.5041, 0.4959, 0.2409], ["Ge", 0.7459, 0.7541, 0.2409], ["Ge", 0.125, 0.375, 0.1999], ["Sn", 0.375, 0.125, 0.1999], ["Ge", 0.125, 0.875, 0.1999], ["Sn", 0.375, 0.625, 0.1999], ["Ge", 0.625, 0.375, 0.1999], ["Sn", 0.875, 0.125, 0.1999], ["Ge", 0.625, 0.875, 0.1999], ["Sn", 0.875, 0.625, 0.1999], ["Ge", 0.0041, 0.2541, 0.1589], ["Ge", 0.2459, 0.9959, 0.1589], ["Ge", 0.0041, 0.7541, 0.1589], ["Ge", 0.2459, 0.4959, 0.1589], ["Ge", 0.5041, 0.2541, 0.1589], ["Ge", 0.7459, 0.9959, 0.1589], ["Ge", 0.5041, 0.7541, 0.1589], ["Ge", 0.7459, 0.4959, 0.1589], ["Ge", 0.125, 0.125, 0.1205], ["Ge", 0.375, 0.375, 0.1205], ["Ge", 0.125, 0.625, 0.1205], ["Ge", 0.375, 0.875, 0.1205], ["Ge", 0.625, 0.125, 0.1205], ["Ge", 0.875, 0.375, 0.1205], ["Ge", 0.625, 0.625, 0.1205], ["Ge", 0.875, 0.875, 0.1205], ["Ge", 0.0043, 0.9983, 0.0803], ["Ge", 0.2441, 0.2558, 0.0805], ["Ge", 0.9944, 0.5068, 0.081], ["Ge", 0.2514, 0.7504, 0.0809], ["Ge", 0.495, 0.0052, 0.0819], ["Ge", 0.7536, 0.249, 0.0815], ["Ge", 0.5108, 0.4927, 0.0794], ["Ge", 0.746, 0.7538, 0.0807], ["Ge", 0.1206, 0.3829, 0.0427], ["Sn", 0.3655, 0.1256, 0.0364], ["Ge", 0.1238, 0.8704, 0.0415], ["Sn", 0.3873, 0.6263, 0.0379], ["Ge", 0.6379, 0.3664, 0.0387], ["Sn", 0.882, 0.1316, 0.0366], ["Ge", 0.6189, 0.884, 0.0437], ["Sn", 0.8497, 0.6121, 0.0348], ["Ge", 0.9885, 0.2976, 0.9969], ["Ge", 0.251, 0.9711, 0.9967], ["Ge", 0.0146, 0.7368, 0.0008], ["Ge", 0.2275, 0.5151, 0.0021], ["Ge", 0.5373, 0.2206, 0.9983], ["Ge", 0.729, 0.0052, 0.0015], ["Ge", 0.4816, 0.7964, 0.9987], ["Ge", 0.7521, 0.4347, 0.9833], ["O", 0.6454, 0.5556, 0.6934], ["Ba", 0.0828, 0.1424, 0.7386], ["Ba", 0.4872, 0.5499, 0.9335], ["O", 0.3502, 0.8604, 0.9823], ["Ba", 0.5152, 0.8676, 0.5455], ["Ba", 0.9404, 0.3841, 0.8986], ["Ba", 0.0334, 0.895, 0.8091], ["O", 0.9396, 0.3204, 0.7373], ["O", 0.9766, 0.6646, 0.8151], ["O", 0.3076, 0.374, 0.6731], ["O", 0.1965, 0.0229, 0.9549], ["O", 0.4889, 0.3321, 0.7625], ["Si", 0.8038, 0.3196, 0.5558], ["O", 0.9256, 0.2433, 0.5681], ["O", 0.4173, 0.287, 0.49], ["O", 0.792, 0.4136, 0.5879], ["Ba", 0.6059, 0.148, 0.4949], ["Ba", 0.4954, 0.7271, 0.6439], ["Si", 0.1018, 0.1596, 0.8513], ["O", 0.106, 0.4861, 0.6809], ["O", 0.5178, 0.2744, 0.951], ["Si", 0.7845, 0.0103, 0.7779], ["Ba", 0.6048, 0.0279, 0.8557], ["Ba", 0.8508, 0.6306, 0.6628], ["O", 0.2853, 0.9077, 0.8033], ["O", 0.7831, 0.8916, 0.8015], ["Ba", 0.0864, 0.5363, 0.4992], ["Ba", 0.3179, 0.8814, 0.7245], ["Ba", 0.4204, 0.5166, 0.7144], ["Si", 0.3048, 0.0472, 0.8014], ["O", 0.3958, 0.0864, 0.832], ["O", 0.4665, 0.9625, 0.9114], ["O", 0.6011, 0.3828, 0.8239], ["O", 0.503, 0.935, 0.6818], ["O", 0.2791, 0.3429, 0.4338], ["O", 0.3343, 0.502, 0.4822], ["Ba", 0.2725, 0.9635, 0.8843], ["O", 0.9087, 0.4262, 0.9827], ["O", 0.2761, 0.8879, 0.5387], ["O", 0.1483, 0.1882, 0.5781], ["O", 0.395, 0.2971, 0.6107], ["O", 0.009, 0.7586, 0.6866], ["Ba", 0.1787, 0.6756, 0.6424], ["Si", 0.6363, 0.4593, 0.861], ["O", 0.7866, 0.935, 0.9638], ["O", 0.2669, 0.8392, 0.4387], ["O", 0.4235, 0.9536, 0.4809], ["O", 0.4849, 0.8624, 0.418], ["O", 0.7222, 0.3607, 0.7265], ["Ba", 0.2722, 0.3457, 0.8043], ["O", 0.9074, 0.8363, 0.5748], ["O", 0.2867, 0.6605, 0.5272], ["O", 0.824, 0.3702, 0.5147], ["Si", 0.0487, 0.2067, 0.5474], ["Si", 0.3512, 0.4141, 0.6311], ["Ba", 0.0099, 0.3941, 0.6179], ["O", 0.4234, 0.5148, 0.7961], ["Si", 0.4029, 0.8475, 0.4542], ["Si", 0.9778, 0.7176, 0.57], ["O", 0.4592, 0.4986, 0.6392], ["O", 0.7314, 0.2731, 0.4449], ["O", 0.6191, 0.8122, 0.8874], ["Si", 0.5332, 0.4343, 0.7881], ["O", 0.1984, 0.3703, 0.7364], ["Ba", 0.3041, 0.3471, 0.55], ["Ba", 0.3684, 0.6934, 0.8306], ["Ba", 0.1764, 0.677, 0.9235], ["O", 0.5475, 0.7746, 0.9541], ["Si", 0.5842, 0.0055, 0.6531], ["O", 0.1227, 0.7418, 0.5695], ["O", 0.7434, 0.3184, 0.9495], ["O", 0.2021, 0.2138, 0.8773], ["O", 0.6266, 0.5208, 0.7665], ["Ba", 0.8723, 0.8726, 0.4986], ["O", 0.9421, 0.9845, 0.6902], ["O", 0.8145, 0.1723, 0.6971], ["O", 0.6144, 0.0915, 0.4176], ["O", 0.562, 0.5754, 0.8627], ["O", 0.0514, 0.558, 0.8785], ["O", 0.0022, 0.9792, 0.4466], ["O", 0.7741, 0.475, 0.8584], ["Si", 0.8114, 0.0306, 0.6961], ["O", 0.6815, 0.1739, 0.8987], ["O", 0.6857, 0.1022, 0.7905], ["O", 0.048, 0.0439, 0.8701], ["O", 0.948, 0.668, 0.5289], ["O", 0.8269, 0.5706, 0.7387], ["O", 0.1236, 0.2511, 0.6751], ["O", 0.2435, 0.4681, 0.6085], ["Ba", 0.6296, 0.3385, 0.6304], ["O", 0.5634, 0.1419, 0.6586], ["Ba", 0.7009, 0.5316, 0.4862], ["O", 0.1351, 0.1482, 0.419], ["O", 0.1237, 0.626, 0.9907], ["O", 0.7, 0.2257, 0.5575], ["Ba", 0.7937, 0.024, 0.5847], ["O", 0.0925, 0.3161, 0.5218], ["O", 0.0165, 0.0989, 0.5212], ["O", 0.1279, 0.6384, 0.4215], ["O", 0.3934, 0.7477, 0.9014], ["O", 0.6965, 0.5502, 0.9587], ["O", 0.9691, 0.6255, 0.6038], ["O", 0.4259, 0.7192, 0.4715], ["Ba", 0.5429, 0.1436, 0.7344], ["Si", 0.3843, 0.3835, 0.461], ["Si", 0.0865, 0.6256, 0.8407], ["Ba", 0.9744, 0.0302, 0.9382], ["O", 0.6939, 0.9687, 0.5249], ["Si", 0.2563, 0.7666, 0.5583], ["O", 0.5936, 0.3829, 0.8969], ["O", 0.6358, 0.5951, 0.4141], ["O", 0.1753, 0.5517, 0.8147], ["O", 0.0033, 0.7926, 0.9554], ["O", 0.1595, 0.9352, 0.6731], ["Si", 0.8437, 0.3106, 0.7064], ["O", 0.3467, 0.6989, 0.6906], ["O", 0.2729, 0.4734, 0.9574], ["O", 0.9088, 0.0735, 0.7796], ["Ba", 0.1994, 0.0169, 0.4899], ["O", 0.9914, 0.4525, 0.4409], ["O", 0.8526, 0.3838, 0.6687], ["O", 0.043, 0.2499, 0.9544], ["O", 0.3421, 0.7522, 0.5928], ["Si", 0.7087, 0.5048, 0.7293], ["Si", 0.1759, 0.3693, 0.6923], ["Si", 0.6364, 0.2751, 0.9235], ["O", 0.7528, 0.9837, 0.7336], ["Ba", 0.8247, 0.2818, 0.8001], ["Ba", 0.0449, 0.5525, 0.7483], ["Si", 0.5051, 0.8301, 0.9126], ["O", 0.0111, 0.2584, 0.8394], ["O", 0.6247, 0.104, 0.9836], ["Si", 0.0495, 0.8883, 0.6971], ["O", 0.7298, 0.9865, 0.6625], ["O", 0.5764, 0.9504, 0.6119], ["O", 0.0873, 0.8981, 0.7398], ["Si", 0.3963, 0.6178, 0.5017], ["O", 0.1557, 0.7437, 0.8548], ["O", 0.4969, 0.4283, 0.4379], ["O", 0.1729, 0.1111, 0.8127], ["Ba", 0.7589, 0.675, 0.8119], ["Ba", 0.2576, 0.1163, 0.6353], ["O", 0.5137, 0.5885, 0.5216], ["Ba", 0.7777, 0.7396, 0.9337], ["O", 0.766, 0.7483, 0.4497], ["Ba", 0.2666, 0.2474, 0.9408], ["Ba", 0.9439, 0.2491, 0.4666], ["O", 0.3269, 0.0928, 0.7599]]}, "structure_after_r2scan": {"lattice_angstrom": [[11.592, 0.0, 0.0], [0.0, 11.592, 0.0], [0.0, 0.0, 36.485]], "sites_fractional": [["Ge", 0.0298, 0.0231, 0.4026], ["Ge", 0.2262, 0.2482, 0.3984], ["Ge", 0.0308, 0.5236, 0.4011], ["Ge", 0.2206, 0.7446, 0.4001], ["Ge", 0.5288, 0.9883, 0.3935], ["Ge", 0.7016, 0.2176, 0.4007], ["Ge", 0.5271, 0.4974, 0.3964], ["Ge", 0.7188, 0.7152, 0.4063], ["Ge", 0.125, 0.3829, 0.3579], ["Sn", 0.3744, 0.1199, 0.3622], ["Ge", 0.1211, 0.8805, 0.359], ["Sn", 0.3758, 0.6277, 0.3629], ["Ge", 0.6238, 0.3627, 0.3559], ["Sn", 0.8721, 0.1257, 0.3625], ["Ge", 0.6398, 0.8598, 0.3566], ["Sn", 0.8728, 0.6245, 0.3623], ["Ge", 0.0005, 0.2559, 0.3189], ["Ge", 0.2464, 0.9957, 0.3181], ["Ge", 0.9986, 0.7549, 0.3188], ["Ge", 0.2509, 0.4994, 0.3181], ["Ge", 0.4968, 0.2487, 0.3171], ["Ge", 0.7524, 0.9941, 0.3178], ["Ge", 0.5029, 0.7523, 0.3179], ["Ge", 0.7493, 0.4929, 0.3184], ["Ge", 0.125, 0.125, 0.2793], ["Ge", 0.375, 0.375, 0.2793], ["Ge", 0.125, 0.625, 0.2793], ["Ge", 0.375, 0.875, 0.2793], ["Ge", 0.625, 0.125, 0.2793], ["Ge", 0.875, 0.375, 0.2793], ["Ge", 0.625, 0.625, 0.2793], ["Ge", 0.875, 0.875, 0.2793], ["Ge", 0.0041, 0.9959, 0.2409], ["Ge", 0.2459, 0.2541, 0.2409], ["Ge", 0.0041, 0.4959, 0.2409], ["Ge", 0.2459, 0.7541, 0.2409], ["Ge", 0.5041, 0.9959, 0.2409], ["Ge", 0.7459, 0.2541, 0.2409], ["Ge", 0.5041, 0.4959, 0.2409], ["Ge", 0.7459, 0.7541, 0.2409], ["Ge", 0.125, 0.375, 0.1999], ["Sn", 0.375, 0.125, 0.1999], ["Ge", 0.125, 0.875, 0.1999], ["Sn", 0.375, 0.625, 0.1999], ["Ge", 0.625, 0.375, 0.1999], ["Sn", 0.875, 0.125, 0.1999], ["Ge", 0.625, 0.875, 0.1999], ["Sn", 0.875, 0.625, 0.1999], ["Ge", 0.0041, 0.2541, 0.1589], ["Ge", 0.2459, 0.9959, 0.1589], ["Ge", 0.0041, 0.7541, 0.1589], ["Ge", 0.2459, 0.4959, 0.1589], ["Ge", 0.5041, 0.2541, 0.1589], ["Ge", 0.7459, 0.9959, 0.1589], ["Ge", 0.5041, 0.7541, 0.1589], ["Ge", 0.7459, 0.4959, 0.1589], ["Ge", 0.125, 0.125, 0.1205], ["Ge", 0.375, 0.375, 0.1205], ["Ge", 0.125, 0.625, 0.1205], ["Ge", 0.375, 0.875, 0.1205], ["Ge", 0.625, 0.125, 0.1205], ["Ge", 0.875, 0.375, 0.1205], ["Ge", 0.625, 0.625, 0.1205], ["Ge", 0.875, 0.875, 0.1205], ["Ge", 0.0053, 0.9968, 0.0811], ["Ge", 0.245, 0.2542, 0.0814], ["Ge", 0.9944, 0.5061, 0.0813], ["Ge", 0.2519, 0.7498, 0.0815], ["Ge", 0.4965, 0.0021, 0.0823], ["Ge", 0.7519, 0.2497, 0.0823], ["Ge", 0.5114, 0.4912, 0.0801], ["Ge", 0.7466, 0.751, 0.0812], ["Ge", 0.1209, 0.3803, 0.0442], ["Sn", 0.3643, 0.1217, 0.0371], ["Ge", 0.1225, 0.8669, 0.0425], ["Sn", 0.3862, 0.6235, 0.0382], ["Ge", 0.6372, 0.3659, 0.0395], ["Sn", 0.8798, 0.1288, 0.0381], ["Ge", 0.6183, 0.8781, 0.0445], ["Sn", 0.8484, 0.609, 0.0354], ["Ge", 0.9896, 0.2914, 0.9995], ["Ge", 0.2497, 0.966, 0.9983], ["Ge", 0.0134, 0.7314, 0.0027], ["Ge", 0.2266, 0.5107, 0.003], ["Ge", 0.5378, 0.2165, 0.0016], ["Ge", 0.7284, 0.0003, 0.0037], ["Ge", 0.4811, 0.7909, 0.9988], ["Ge", 0.7544, 0.4368, 0.986], ["O", 0.6178, 0.575, 0.7004], ["Ba", 0.0588, 0.1509, 0.7397], ["Ba", 0.491, 0.5421, 0.9312], ["O", 0.3483, 0.8544, 0.9844], ["Ba", 0.4898, 0.8853, 0.5453], ["Ba", 0.9507, 0.3725, 0.9018], ["Ba", 0.0108, 0.8985, 0.8085], ["O", 0.9123, 0.3321, 0.7388], ["O", 0.948, 0.6764, 0.8227], ["O", 0.2781, 0.3797, 0.6742], ["O", 0.1939, 0.0138, 0.9563], ["O", 0.4524, 0.342, 0.7679], ["Si", 0.7797, 0.3077, 0.5592], ["O", 0.9059, 0.2397, 0.5703], ["O", 0.4076, 0.2967, 0.4932], ["O", 0.7719, 0.4161, 0.5864], ["Ba", 0.6069, 0.1732, 0.4967], ["Ba", 0.4669, 0.7299, 0.6447], ["Si", 0.0919, 0.1551, 0.8524], ["O", 0.0758, 0.4965, 0.6828], ["O", 0.5148, 0.2676, 0.9544], ["Si", 0.7614, 0.0162, 0.7787], ["Ba", 0.5944, 0.0295, 0.8572], ["Ba", 0.8191, 0.6352, 0.6662], ["O", 0.2612, 0.9002, 0.7984], ["O", 0.756, 0.8995, 0.8029], ["Ba", 0.0836, 0.5611, 0.4968], ["Ba", 0.2899, 0.8899, 0.7217], ["Ba", 0.3946, 0.5191, 0.7163], ["Si", 0.288, 0.0385, 0.8006], ["O", 0.3826, 0.0613, 0.8321], ["O", 0.4538, 0.9535, 0.9113], ["O", 0.595, 0.3762, 0.8254], ["O", 0.4838, 0.9284, 0.6834], ["O", 0.264, 0.3352, 0.4374], ["O", 0.3378, 0.512, 0.4765], ["Ba", 0.2587, 0.9587, 0.8846], ["O", 0.911, 0.417, 0.9835], ["O", 0.2471, 0.8684, 0.534], ["O", 0.1321, 0.2099, 0.5789], ["O", 0.3703, 0.3095, 0.6111], ["O", 0.9715, 0.7777, 0.685], ["Ba", 0.1447, 0.6877, 0.6429], ["Si", 0.6483, 0.437, 0.8634], ["O", 0.7844, 0.9285, 0.9662], ["O", 0.2663, 0.8324, 0.4388], ["O", 0.4052, 0.9648, 0.4813], ["O", 0.4878, 0.8676, 0.4218], ["O", 0.6918, 0.3751, 0.7314], ["Ba", 0.24, 0.3502, 0.8054], ["O", 0.9064, 0.841, 0.5682], ["O", 0.289, 0.6425, 0.5292], ["O", 0.7802, 0.3338, 0.5155], ["Si", 0.0323, 0.2268, 0.5481], ["Si", 0.3268, 0.4242, 0.6331], ["Ba", 0.9825, 0.4047, 0.6182], ["O", 0.4019, 0.5032, 0.8141], ["Si", 0.398, 0.8533, 0.4559], ["Si", 0.9538, 0.7104, 0.5669], ["O", 0.4383, 0.5017, 0.6435], ["O", 0.7343, 0.2752, 0.4428], ["O", 0.6144, 0.8108, 0.887], ["Si", 0.5066, 0.4344, 0.7954], ["O", 0.1709, 0.3791, 0.7376], ["Ba", 0.2838, 0.3708, 0.5505], ["Ba", 0.337, 0.7022, 0.828], ["Ba", 0.174, 0.6743, 0.9256], ["O", 0.5416, 0.7684, 0.9536], ["Si", 0.5544, 0.0083, 0.6546], ["O", 0.1017, 0.7067, 0.561], ["O", 0.7384, 0.3146, 0.9539], ["O", 0.1913, 0.202, 0.8803], ["O", 0.5836, 0.5316, 0.7716], ["Ba", 0.8523, 0.883, 0.4971], ["O", 0.9155, 0.0072, 0.69], ["O", 0.7777, 0.1885, 0.6996], ["O", 0.6126, 0.0955, 0.4175], ["O", 0.606, 0.5673, 0.8676], ["O", 0.0404, 0.5605, 0.8821], ["O", 0.9953, 0.9751, 0.446], ["O", 0.7846, 0.4196, 0.8601], ["Si", 0.7832, 0.047, 0.6971], ["O", 0.6794, 0.1588, 0.905], ["O", 0.6653, 0.1103, 0.7917], ["O", 0.0275, 0.0445, 0.8708], ["O", 0.9072, 0.6513, 0.5286], ["O", 0.7935, 0.5795, 0.7486], ["O", 0.0913, 0.2619, 0.6767], ["O", 0.2217, 0.4833, 0.6111], ["Ba", 0.6021, 0.3312, 0.6297], ["O", 0.517, 0.1416, 0.6605], ["Ba", 0.7203, 0.5439, 0.4954], ["O", 0.1259, 0.1458, 0.4184], ["O", 0.1209, 0.6198, 0.9925], ["O", 0.6777, 0.2156, 0.5687], ["Ba", 0.775, 0.0172, 0.5875], ["O", 0.0619, 0.3485, 0.5265], ["O", 0.0156, 0.124, 0.5188], ["O", 0.1254, 0.6386, 0.42], ["O", 0.3911, 0.7367, 0.8994], ["O", 0.6978, 0.5468, 0.9588], ["O", 0.9376, 0.6373, 0.6047], ["O", 0.4281, 0.7346, 0.4786], ["Ba", 0.5189, 0.1557, 0.7378], ["Si", 0.377, 0.3821, 0.4604], ["Si", 0.0636, 0.6333, 0.8443], ["Ba", 0.97, 0.0243, 0.9403], ["O", 0.6771, 0.9758, 0.5262], ["Si", 0.2365, 0.7507, 0.5562], ["O", 0.5905, 0.3664, 0.8984], ["O", 0.6269, 0.5919, 0.4185], ["O", 0.1451, 0.563, 0.8148], ["O", 0.9997, 0.7864, 0.9575], ["O", 0.1299, 0.9472, 0.6718], ["Si", 0.8104, 0.3266, 0.7089], ["O", 0.3139, 0.6999, 0.6917], ["O", 0.2701, 0.4679, 0.9584], ["O", 0.888, 0.0756, 0.7807], ["Ba", 0.184, 0.0163, 0.4885], ["O", 0.983, 0.464, 0.4419], ["O", 0.8193, 0.3994, 0.6718], ["O", 0.0468, 0.2383, 0.9583], ["O", 0.3098, 0.7544, 0.5936], ["Si", 0.6754, 0.5185, 0.7362], ["Si", 0.146, 0.3797, 0.6933], ["Si", 0.6353, 0.2654, 0.9275], ["O", 0.7298, 0.9923, 0.7344], ["Ba", 0.8136, 0.2824, 0.8026], ["Ba", 0.0131, 0.5535, 0.7516], ["Si", 0.4982, 0.823, 0.9115], ["O", 0.014, 0.2615, 0.8384], ["O", 0.6208, 0.0973, 0.9871], ["Si", 0.0186, 0.9044, 0.696], ["O", 0.7015, 0.0046, 0.6634], ["O", 0.5519, 0.9521, 0.6135], ["O", 0.0583, 0.9113, 0.7387], ["Si", 0.3996, 0.6157, 0.5015], ["O", 0.1382, 0.7492, 0.8579], ["O", 0.4861, 0.4038, 0.4332], ["O", 0.1615, 0.1025, 0.8149], ["Ba", 0.7296, 0.684, 0.8168], ["Ba", 0.2342, 0.1372, 0.6368], ["O", 0.5142, 0.5769, 0.5214], ["Ba", 0.7737, 0.7365, 0.9332], ["O", 0.762, 0.7482, 0.4501], ["Ba", 0.2676, 0.2386, 0.9429], ["Ba", 0.9411, 0.2592, 0.4652], ["O", 0.3087, 0.0947, 0.7606]]}, "definitions": "The barrier for holes is the channel's valence edge less the insulator's, and that for electrons is the insulator's conduction edge less the channel's. By our own rule, the glass's valence edge passes over one filled level for every 20 anions, which in oxides usually puts it 0.2 to 0.7 eV under the highest, and with nitrogen can put it further. Its conduction edge passes over up to as many empty levels that are spread over fewer than ten atoms.", "notes_on_the_results": {"caveats": ["The channel has next to no gap in this calculation, and any that the real one has would lower the barrier for electrons."]}, "run_times": ["r²SCAN and HSE06 on the channel's crystal in our DFT code (8 atoms): 55 s on 16 vCPUs (Intel Xeon).", "melt, quench and vibrations of the glass with PET-MAD, 6 runs (101 atoms): 2,441 to 2,555 s each on 4 vCPUs (AMD EPYC).", "r²SCAN relaxation of the glass in our DFT code, 6 runs (101 atoms): 226 to 687 s each on 16 vCPUs (AMD EPYC, Intel Xeon).", "levels of the glass in our DFT code, once with HSE06 and twice with dielectric-dependent PBE0, 6 runs (101 atoms): 217 to 261 s each on 16 vCPUs (AMD EPYC).", "melt and quench of the insulator on the channel with PET-MAD, 10 runs (236 atoms): 516 to 1,487 s each on 16 vCPUs (AMD EPYC, Intel Xeon).", "r²SCAN relaxation of the stack in our DFT code, 10 runs (236 atoms): 444 to 977 s each on 16 vCPUs (AMD EPYC, Intel Xeon)."]}